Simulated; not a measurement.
{"formula": "Li3NiCoMnO6", "space_group": "C2", "property": "relaxed structure and ground state", "method": {"name": "MS2", "program": "VASP 6.6.1", "in_general": "The crystal is relaxed with density functional theory in VASP, a plane-wave PAW code, using MS2, a meta-GGA functional, with spin. DFT starts from a learned potential's guess (PET-MAD or PET-OMat) where that lies near the starting structure, and from the starting structure too where the guess goes far. A few collinear magnetic orders are tried wherever a moment survives, and the relaxation keeps the starting symmetry unless such an order lowers it. All this is at 0 K, for perfectly ordered crystals, without zero-point energy, spin–orbit coupling, a Hubbard U or long-range dispersion forces. VASP gives the energies, forces and stresses, and our own optimiser moves the atoms and the cell, with the stress corrected for the finite cutoff. In our tests, runs on one structure settled in states up to 0.17 eV per atom apart, and volumes were up to 8% too small.", "caveats": ["The real crystal has Ni, Co and Mn mixed on one site. This is an ordered model of it."]}, "structure": {"cell": {"a": 4.937, "b": 8.549, "c": 4.991, "beta": 109.39}, "sites": [["Li", "2a", 0, 0, 0], ["Li", "2a", 0, 0.3313, 0], ["Li", "2a", 0, 0.6698, 0], ["Ni", "2b", 0, 0.1663, 0.5], ["Co", "2b", 0, 0.833, 0.5], ["Mn", "2b", 0, 0.4995, 0.5], ["O", "4c", 0.2235, 0.6647, 0.7275], ["O", "4c", 0.2463, 0.4907, 0.276], ["O", "4c", 0.2492, 0.3434, 0.7249]], "relaxed_in": "MS2", "starting_structure": "a calculated one from the Materials Project", "before_relaxation": {"space_group": "C2", "cell": {"a": 5.041, "b": 8.854, "c": 5.12, "beta": 108.85}, "sites": [["Li", "2a", 0, 0, 0], ["Li", "2a", 0, 0.3322, 0], ["Li", "2a", 0, 0.6652, 0], ["Ni", "2b", 0, 0.1656, 0.5], ["Co", "2b", 0, 0.8304, 0.5], ["Mn", "2b", 0, 0.4996, 0.5], ["O", "4c", 0.2273, 0.658, 0.7309], ["O", "4c", 0.2406, 0.496, 0.2742], ["O", "4c", 0.2451, 0.3435, 0.7255]]}}, "values": {"volume_Å3_per_atom": 8.28, "density_g_per_cm3": 4.84, "formation_energy_eV_per_atom": -1.884, "band_gap_eV": 1.59, "least_direct_gap_eV": 1.62, "magnetic_order": "ferrimagnetic", "net_spin_moment_μB_per_formula_unit": 1.0, "largest_atomic_spin_moment_μB": 2.39}, "notes_on_the_results": {"notes": ["Relaxed Li₃NiCoMnO₆: space group C2, 12 atoms in the primitive cell, 8.28 Å³ per atom, 4.84 g/cm³", "Neighbours: Li1, Li2 and Li3 have 6 O at 2.02 to 2.15 Å [LiO₆ octahedron, angles 83 to 97°]. Ni has 6 O (2 at 2.03 and 4 at 2.04 Å) [NiO₆ octahedron, angles 84 to 96°]. Co has 6 O (4 at 1.93 and 2 at 1.94 Å) [CoO₆ octahedron, angles 83 to 93°]. Mn has 6 O (4 at 1.91 and 2 at 1.92 Å) [MnO₆ octahedron, angles 85 to 92°]. O1, O2 and O3 have 1 Mn at 1.91 to 1.92 Å, 1 Co at 1.93 to 1.94 Å, 3 Li at 2.02 to 2.15 Å and 1 Ni at 2.03 to 2.04 Å. The shortest Li–Li distance is 2.82 Å, Ni–Co 2.85 Å, Ni–Mn 2.85 Å, Co–Mn 2.85 Å, Li–Co 2.86 Å, Li–Ni 2.87 Å and Li–Mn 2.87 Å.", "Formation energy: −1.884 eV per atom, from bcc Li (space group Im-3m), ferromagnetic fcc Ni (space group Fm-3m), ferromagnetic fcc Co (space group Fm-3m, not its usual form), antiferromagnetic distorted δ-Mn (space group I4/mmm, not its usual form) and O₂ molecules.", "Magnetism: undecided, since the lowest states are too close to rank with confidence. One has opposed spins and no net moment, and the results here are for another, which is ferrimagnetic, with a net moment of 1.00 μB per formula unit (μ₀M = 0.117 T). Spins are opposed in all of the Mn–Ni pairs at 2.85 Å. The moments within atomic spheres, whose radii are about 0.4 of each atom's shortest bond and so grow with it, are Ni −1.56, Mn 2.39 μB.", "This is the lowest state found from 18 collinear starts. On the structure relaxed from parallel spins, rougher runs with fewer k-points give the states these energies in meV per Ni or Mn atom, by the share of pairs that are opposed: this order (all of Mn–Ni at 2.85 Å, all at 5.00 Å and none of Ni–Ni at 5.00 Å), −7.0; 2/3 of Mn–Ni at 2.85 Å, all at 5.00 Å and none of Ni–Ni at 5.00 Å, −7.0; all of Mn–Ni at 2.85 Å, none at 5.00 Å and all of Ni–Ni at 5.00 Å, −6.8; parallel, 0. With each relaxed and with the full k-points, this state lies 8.6 meV per Ni or Mn atom below parallel spins. The gap depends on the order: in MS2 and on the same k-points, the other state, with opposed spins and no net moment, has a gap that is 0.17 eV wider. The list leaves out further states, from −6.3 up.", "Band gap (MS2): 1.59 eV, indirect, from the zone-boundary point k = (0, 1, 0) to a point near k = (0.33, 1, −0.21). Both edges belong to the minority spin. The least direct gap within one spin is 1.62 eV, at a point near k = (0.33, 1, −0.28). Here k is in the reciprocal axes of the conventional cell."]}, "run_times": {"this_calculation": ["VASP, MS2 single point, 18 runs (light settings): from 3.4 min (12 atoms, 45 k-points, spin-polarised) to 16 min (12 atoms, 5×5×5 k-mesh, spin-polarised) on 4 vCPUs, summing to 3.0 h.", "VASP, MS2 single point, 8 runs (spin-polarised): from 3.5 min (24 atoms, 24 k-points, light settings) to 17 min (24 atoms, 108 k-points) on 16 vCPUs, summing to 57 min.", "The learned potential PET-OMat, finite-difference Hessian to precondition DFT's relaxation, 3 runs: from 10 s (12 atoms) to 13 s (24 atoms) on 4 vCPUs (AMD EPYC), summing to 34 s.", "VASP, MS2 relaxation, 3 runs (spin-polarised, 3 steps): from 8.1 min (12 atoms, 60 k-points) to 21 min (24 atoms, 32 k-points) on 16 vCPUs (AMD EPYC), summing to 37 min.", "VASP, MS2 single point with band energies (12 atoms, 6×6×6 k-mesh, bands at 245 k-points, spin-polarised): 18 min on 16 vCPUs (AMD EPYC).", "Together these used 42 vCPU-hours."]}}